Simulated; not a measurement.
{"material": "amorphous SiO₂/largely crystalline HfO₂ with an oxide layer of 50% La and 50% Na, at 10.9×10¹⁴ cations/cm²", "family": "thinner and thicker dipole layers between amorphous silica and largely crystalline hafnia", "design": {"dopant": "Na", "codopant": "La", "share": 50, "cations": 12}, "added_cations_1e14_per_cm2": {"La": 5.44, "Na": 5.44}, "method": "Learned potentials made this structure. NEP89 quenched the two films, and PET-MAD relaxed them, and then, with every mass set to 25 u, melted the middle of the stack at 5000 K, held it at 3200 K for 4.5 ps, cooled it to 1400 K in 9 ps and then to 100 K, and relaxed it. r²SCAN at 500 eV (PAW, Γ point, dipole correction) then relaxed it for up to 12 steps, towards 0.12 eV/Å. Atoms tagged 0 stayed where the potentials put them, and those tagged 2 moved as one body. The undoped stacks' and crystalline oxides' values were calculated beforehand in the DFT code, with the same PAW files. A threshold shift is the vacuum step of a blank, which is the same stack with a layer of HfO₂, less this stack's. The blank's layer has as many cations as this one. What HSE06 adds to the blank is taken from a blank with eight. No cell was tested for whether bonds still join the silica to the hafnia.", "check_against_measurements": "At this dose the method failed its check. With La, Al and Y, mean shifts from the blank were 0.37 V off, where predicting no shift gives 0.29, though the three came out in the measured order. From the stack with no layer, which wasn't the check's zero, they were 0.20 V off. The measured values were interpolated or scaled from other doses, and the other elements and quantities are unchecked at this one. Measured with La alone, in other stacks: −55 mV for each 10¹⁴/cm² (Suarez-Segovia et al., IEEE Electron Device Letters), and −0.35 V from a cap of unknown dose (Sato et al., VLSI Symposium 2008). No measured shift was compared for Na.", "limits": "There is no silicon channel, gate metal or fixed charge, and the layer was put at the interface by hand. The potentials have no explicit long-range electrostatics. PET-MAD's energies favour large dipoles more than r²SCAN's do, so it probably exaggerates differences between layers. The slab's free faces can set its gap. The melt's height is fixed by an assumed volume for each oxide, which the added thickness mostly repeats.", "note": "This is one small glass. Its step scatters from glass to glass by 0.6 to 1.2 V, depending on the layer, so only the mean of many is a prediction. A state's shares are as the DFT code divides it among the atoms, and another division would give other shares.", "zero_of_the_shifts": "The blank only adds HfO₂ to HfO₂, which should shift nothing, yet its vacuum step lies 0.41 ± 0.05 V from that of the stack with no layer, for an unknown cause. So the zero of these shifts is unsure by about that much, and those from the blank were mostly more negative than the measured ones.", "threshold_shift_of_all_cells_V": {"mean": -1.613, "standard_error": 0.081, "cells": 126, "mean_from_the_stack_with_no_layer": -1.198}, "r2SCAN": {"vacuum_step_hafnia_less_silica_eV": 0.066, "slab_gap_eV": 3.817, "highest_filled_state_shares": {"Si": 0.0, "O": 0.95, "Hf": 0.05, "La": 0.01, "Na": 0.0}, "lowest_empty_state_shares": {"Si": 0.23, "O": 0.68, "Hf": 0.01, "La": 0.01, "Na": 0.07}, "threshold_shift_V": -2.142, "largest_force_left_eV_per_angstrom": 0.076, "dopants": {"La": {"effective_coordination_number": 5.51, "oxygen_bond_angstrom": 2.431, "share_of_its_oxygens_on_Si": 0.25, "share_of_its_oxygens_on_Hf": 0.75}, "Na": {"effective_coordination_number": 4.03, "oxygen_bond_angstrom": 2.366, "share_of_its_oxygens_on_Si": 0.75, "share_of_its_oxygens_on_Hf": 0.4}}, "Si_O_Si_bridges": 42, "oxygens_on_one_Si": 12, "O_O_bonds": 0}, "structure_from_the_learned_potentials": {"cell_angstrom": [10.5, 10.5, 30.0], "elements": "Si Si Si O O Si O Si O O O O O Si O Si O Si O O O Si O O Si O O O O O Si Si Si O Si Si O Si O O O O Si O Si O O O O O Si Si O O O Si Si O O O Si O O Si O O O O O O O O Hf O O O Hf O O O O O O O O O O O Hf Hf O O O O Hf O Hf Hf Hf Hf Hf O O O O Hf O Hf O Hf Hf O O O O Hf O O Hf O Hf Hf Hf O O Hf Hf O Hf Hf O O O O Hf O O O O O O O O O La Na O O O La Na O O O La La O O O O O Na Na La Na La Na O", "tags": "100000100111101010100010000011111100110000011010001111111110111101101000122212212212222111111221112121211212122211211122211221112212212111221221111111111111111111111111", "positions_angstrom": [[4.554, 5.527, 11.861], [4.351, 6.326, 8.839], [2.448, 8.462, 7.99], [2.838, 4.144, 6.15], [7.627, 9.33, 5.292], [5.653, 1.527, 7.739], [5.092, 0.802, 9.064], [7.677, 0.293, 5.986], [6.146, 0.677, 6.42], [1.355, 4.559, 12.652], [6.192, 5.513, 11.872], [4.017, 6.194, 10.444], [4.062, 6.266, 13.166], [7.079, 5.138, 6.092], [8.032, 8.5, 12.337], [1.261, 4.443, 6.4], [2.127, 3.658, 10.242], [0.442, 7.311, 6.34], [4.762, 9.474, 10.881], [1.574, 8.473, 6.606], [0.241, 3.421, 5.598], [9.214, 2.897, 5.915], [8.886, 5.99, 12.113], [8.537, 1.519, 5.256], [8.112, 7.9, 5.922], [5.745, 7.101, 8.68], [7.882, 7.853, 7.543], [10.353, 6.924, 7.791], [10.035, 3.699, 10.072], [1.63, 8.33, 14.975], [0.246, 7.307, 9.344], [9.271, 7.619, 11.954], [7.687, 5.305, 11.258], [0.83, 5.976, 10.07], [7.291, 6.694, 8.532], [4.309, 4.074, 6.828], [0.144, 7.834, 12.814], [0.762, 9.035, 13.833], [3.362, 9.729, 8.338], [4.557, 2.524, 7.141], [8.149, 4.062, 5.531], [8.451, 0.153, 7.404], [8.473, 1.536, 8.273], [9.667, 7.958, 10.35], [3.97, 10.351, 9.727], [7.405, 5.312, 7.684], [1.444, 8.385, 9.26], [3.285, 7.091, 7.904], [7.002, 2.208, 8.342], [9.685, 7.836, 5.488], [5.301, 10.195, 12.332], [9.054, 2.712, 10.879], [7.824, 6.248, 9.945], [3.947, 3.973, 12.001], [9.529, 2.313, 12.336], [5.717, 6.62, 17.048], [2.557, 0.63, 12.16], [8.87, 1.399, 9.858], [6.344, 7.85, 16.157], [4.376, 4.826, 8.263], [2.328, 3.586, 11.851], [7.736, 3.7, 11.033], [1.992, 2.116, 12.467], [0.868, 4.416, 9.595], [0.984, 4.418, 8.019], [2.733, 0.528, 10.528], [4.057, 0.693, 12.769], [9.368, 2.627, 7.513], [10.05, 9.916, 14.335], [7.318, 6.586, 5.358], [1.026, 5.926, 5.762], [5.529, 4.662, 5.903], [1.124, 10.19, 20.496], [3.852, 6.499, 22.922], [6.339, 1.252, 24.681], [3.852, 9.998, 22.923], [9.326, 4.847, 19.18], [6.382, 6.499, 22.724], [1.134, 6.495, 22.745], [7.782, 8.277, 21.046], [6.338, 4.75, 24.678], [3.54, 1.245, 24.742], [7.425, 9.464, 18.857], [8.779, 8.246, 24.744], [1.094, 4.745, 24.701], [6.339, 8.255, 24.674], [9.108, 2.992, 22.93], [9.982, 10.228, 19.3], [6.523, 9.861, 20.607], [0.532, 3.055, 16.88], [5.184, 8.29, 21.044], [2.697, 6.866, 19.252], [7.084, 0.425, 15.561], [6.381, 10.006, 22.72], [2.391, 6.496, 24.325], [0.128, 3.048, 19.081], [6.418, 6.733, 20.576], [1.33, 3.032, 20.719], [10.226, 1.243, 23.224], [9.064, 1.602, 19.515], [7.632, 9.997, 24.309], [2.487, 4.625, 20.613], [1.136, 9.997, 22.744], [5.5, 4.808, 20.932], [5.565, 6.812, 18.674], [2.39, 2.994, 24.324], [5.142, 1.082, 21.092], [10.223, 4.743, 23.227], [10.417, 4.767, 21.075], [7.632, 6.496, 24.311], [2.391, 9.996, 24.325], [9.108, 9.994, 22.928], [0.261, 8.276, 20.955], [4.083, 9.896, 16.688], [6.383, 2.995, 22.722], [6.179, 2.77, 20.541], [7.989, 3.463, 19.847], [9.448, 4.427, 17.258], [7.631, 2.993, 24.31], [3.539, 8.246, 24.741], [4.97, 4.748, 23.205], [9.101, 8.258, 19.277], [1.331, 6.414, 20.57], [1.136, 2.99, 22.742], [3.854, 2.997, 22.926], [5.67, 9.629, 15.577], [10.169, 3.618, 13.896], [8.57, 4.522, 14.417], [4.969, 8.25, 23.203], [4.971, 1.248, 23.204], [4.12, 6.373, 16.62], [1.095, 8.247, 24.702], [8.778, 4.743, 24.742], [2.354, 1.423, 20.245], [10.224, 8.246, 23.227], [8.544, 1.745, 17.665], [10.448, 1.375, 21.154], [8.037, 6.372, 19.401], [1.095, 1.248, 24.701], [8.781, 1.242, 24.743], [9.644, 8.275, 17.362], [9.109, 6.495, 22.932], [3.538, 4.747, 24.74], [7.568, 1.129, 20.689], [3.255, 1.205, 18.035], [7.663, 9.834, 10.512], [0.07, 6.47, 19.054], [9.776, 2.286, 15.303], [6.581, 5.306, 16.759], [3.489, 4.607, 15.041], [8.354, 0.303, 13.309], [2.225, 9.641, 18.972], [5.182, 3.298, 14.966], [1.696, 9.925, 12.759], [7.369, 3.209, 16.048], [2.294, 8.131, 17.264], [2.527, 3.527, 17.434], [1.082, 1.147, 17.089], [6.562, 0.595, 12.035], [5.397, 9.201, 13.616], [1.126, 4.117, 15.246], [5.696, 2.584, 12.796], [8.859, 6.352, 16.164], [9.432, 10.421, 16.502], [6.454, 7.203, 13.564], [3.955, 4.885, 18.817], [1.998, 6.792, 12.23], [5.124, 2.787, 18.868]]}, "structure_after_r2SCAN": {"cell_angstrom": [10.5, 10.5, 30.0], "elements": "Si Si Si O O Si O Si O O O O O Si O Si O Si O O O Si O O Si O O O O O Si Si Si O Si Si O Si O O O O Si O Si O O O O O Si Si O O O Si Si O O O Si O O Si O O O O O O O O Hf O O O Hf O O O O O O O O O O O Hf Hf O O O O Hf O Hf Hf Hf Hf Hf O O O O Hf O Hf O Hf Hf O O O O Hf O O Hf O Hf Hf Hf O O Hf Hf O Hf Hf O O O O Hf O O O O O O O O O La Na O O O La Na O O O La La O O O O O Na Na La Na La Na O", "tags": "100000100111101010100010000011111100110000011010001111111110111101101000122212212212222111111221112121211212122211211122211221112212212111221221111111111111111111111111", "positions_angstrom": [[4.614, 5.558, 11.85], [4.351, 6.326, 8.839], [2.448, 8.462, 7.99], [2.838, 4.144, 6.15], [7.627, 9.33, 5.292], [5.653, 1.527, 7.739], [5.105, 0.789, 9.044], [7.677, 0.293, 5.986], [6.146, 0.677, 6.42], [1.38, 4.61, 12.498], [6.251, 5.539, 11.846], [4.037, 6.21, 10.442], [4.157, 6.31, 13.157], [7.079, 5.138, 6.092], [8.068, 8.48, 12.351], [1.261, 4.443, 6.4], [2.203, 3.655, 10.185], [0.442, 7.311, 6.34], [4.782, 9.468, 10.854], [1.574, 8.473, 6.606], [0.241, 3.421, 5.598], [9.214, 2.897, 5.915], [8.975, 5.99, 12.061], [8.537, 1.519, 5.256], [8.112, 7.9, 5.922], [5.745, 7.101, 8.68], [7.882, 7.853, 7.543], [10.353, 6.924, 7.791], [10.084, 3.695, 10.056], [1.71, 8.414, 14.923], [0.258, 7.308, 9.347], [9.321, 7.625, 11.96], [7.744, 5.319, 11.245], [0.866, 5.986, 10.053], [7.291, 6.694, 8.532], [4.309, 4.074, 6.828], [0.194, 7.877, 12.799], [0.825, 9.101, 13.787], [3.362, 9.729, 8.338], [4.557, 2.524, 7.141], [8.149, 4.062, 5.531], [8.451, 0.153, 7.404], [8.473, 1.536, 8.273], [9.684, 7.977, 10.345], [3.986, 10.349, 9.715], [7.405, 5.312, 7.684], [1.442, 8.398, 9.249], [3.285, 7.091, 7.904], [7.002, 2.208, 8.342], [9.685, 7.836, 5.488], [5.377, 10.226, 12.262], [9.096, 2.727, 10.87], [7.864, 6.252, 9.923], [4.01, 4.006, 11.98], [9.587, 2.354, 12.324], [5.918, 6.833, 16.968], [2.627, 0.67, 12.13], [8.896, 1.41, 9.848], [6.576, 8.026, 16.054], [4.376, 4.826, 8.263], [2.4, 3.614, 11.8], [7.777, 3.715, 11.002], [2.067, 2.157, 12.438], [0.916, 4.422, 9.6], [0.984, 4.418, 8.019], [2.767, 0.563, 10.495], [4.142, 0.735, 12.701], [9.368, 2.627, 7.513], [10.129, 10.013, 14.259], [7.318, 6.586, 5.358], [1.026, 5.926, 5.762], [5.529, 4.662, 5.903], [1.368, 10.465, 20.395], [4.105, 6.794, 22.826], [6.592, 1.547, 24.585], [4.105, 10.293, 22.827], [9.564, 5.128, 19.067], [6.634, 6.794, 22.628], [1.387, 6.79, 22.649], [8.009, 8.578, 20.937], [6.591, 5.045, 24.582], [3.793, 1.54, 24.646], [7.632, 9.79, 18.769], [9.032, 8.542, 24.648], [1.347, 5.04, 24.605], [6.592, 8.55, 24.578], [9.362, 3.287, 22.833], [10.241, 10.49, 19.182], [6.727, 10.173, 20.513], [0.734, 3.26, 16.794], [5.411, 8.588, 20.944], [2.922, 7.127, 19.165], [7.271, 0.618, 15.434], [6.634, 10.301, 22.624], [2.644, 6.791, 24.228], [0.357, 3.319, 18.979], [6.647, 7.029, 20.487], [1.554, 3.314, 20.626], [10.479, 1.538, 23.128], [9.302, 1.864, 19.445], [7.885, 10.292, 24.213], [2.711, 4.904, 20.536], [1.389, 10.292, 22.647], [5.745, 5.091, 20.831], [5.787, 7.077, 18.581], [2.644, 3.289, 24.228], [5.38, 1.373, 20.978], [10.476, 5.038, 23.131], [10.647, 5.047, 20.968], [7.885, 6.791, 24.215], [2.644, 10.291, 24.229], [9.361, 10.29, 22.831], [0.503, 8.562, 20.87], [4.315, 10.105, 16.589], [6.636, 3.29, 22.625], [6.442, 3.065, 20.447], [8.235, 3.731, 19.73], [9.681, 4.691, 17.152], [7.884, 3.288, 24.214], [3.792, 8.541, 24.644], [5.223, 5.043, 23.109], [9.307, 8.532, 19.208], [1.547, 6.694, 20.48], [1.389, 3.285, 22.646], [4.107, 3.292, 22.829], [5.888, 9.798, 15.483], [10.289, 3.732, 13.824], [8.688, 4.64, 14.334], [5.222, 8.545, 23.107], [5.224, 1.543, 23.108], [4.317, 6.612, 16.542], [1.348, 8.542, 24.605], [9.031, 5.038, 24.646], [2.578, 1.716, 20.128], [10.478, 8.541, 23.13], [8.802, 1.988, 17.587], [10.689, 1.657, 21.055], [8.259, 6.63, 19.33], [1.348, 1.543, 24.605], [9.034, 1.538, 24.647], [9.714, 8.489, 17.275], [9.362, 6.79, 22.836], [3.791, 5.042, 24.643], [7.816, 1.418, 20.629], [3.522, 1.453, 17.958], [7.838, 9.808, 10.52], [0.295, 6.765, 18.962], [9.961, 2.438, 15.25], [6.716, 5.484, 16.67], [3.691, 4.683, 15.102], [8.406, 0.39, 13.282], [2.5, 9.905, 18.908], [5.369, 3.358, 14.92], [1.776, 9.954, 12.706], [7.551, 3.375, 16.008], [2.574, 8.375, 17.193], [2.75, 3.771, 17.327], [1.339, 1.372, 16.994], [6.632, 0.616, 11.911], [5.515, 9.276, 13.567], [1.299, 4.266, 15.113], [5.783, 2.596, 12.788], [9.002, 6.596, 16.053], [9.643, 10.629, 16.448], [6.493, 7.221, 13.6], [4.192, 5.136, 18.772], [2.074, 6.815, 12.415], [5.394, 3.058, 18.762]]}, "run_times": ["melt and quench of 2 cells with the learned potential PET-MAD, 64 runs (168 atoms): 3,001 to 10,819 s each on 4 vCPUs (AMD EPYC, Intel Xeon).", "r²SCAN relaxation, 126 runs (168 atoms): 140 to 1,086 s each on 16 vCPUs (AMD EPYC, Intel Xeon).", "HSE06 single point, 4 runs (168 atoms): 629 to 934 s each on 16 vCPUs (AMD EPYC, Intel Xeon)."]}